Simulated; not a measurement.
{"formula": "InAs", "space_group": "F-43m", "property": "a dopant's or impurity's charge states, levels and formation energy", "of": {"defect": "Mn on In's site"}, "series": ["Guests on In's site in InAs (F-43m)", "Mn on In's site in different crystals"], "results": {"r²SCAN+rVV10": {"method": {"name": "r²SCAN+rVV10 supercell at one k-point, searched from several starting structures in PBEsol, corrected for its size, and set against HSE06's band edges, with the energies of the states that are stable or nearly so from a larger supercell of 128 atoms at four k-points", "program": "VASP 6.6.1 for the supercells and the alignment of the band edges, and our DFT code for the host's permittivities, gap in HSE06 and competing phases, with our own scripts for the search, the relaxations and the size correction", "known_error": "As it's run here, against 45 measured levels of 3d metals on a site (19 in Si or Ge), this method was 0.21 eV off on average, or 17% of the gap (101% at worst), and mostly too high, where guessing mid-gap is 24% off. Any that it didn't find in the gap (8) count as at its edge. That missed our pass mark, since it often mistook the change from one guest to another. As it's run here, 30 levels of 3d metals were 0.19 eV from measured ones on average, or 22% of their mean depth, and mostly too high. Any that it didn't find in the gap (1) count as at its edge. For impurities of all sorts it missed our pass mark in Ge, since it lacked over a fifth of the levels and it often mistook the change from one guest to another: 29 levels were 24% of the gap off on average, and mostly too high. The tests of the method as it's run here weren't blind: the calculation, and our rules for which values count, were refined after results on those cases had been seen, though nothing was fitted to them. With earlier builds and no larger supercell, a blind test passed our mark on 28 levels of Ti to Cu, nearly all in tetrahedral semiconductors, whose depths were 0.18 eV from measured ones on average (21% of the mean depth), though both in gaps of over 3.5 eV were 0.8 eV too high. Formation energies were checked only for 8 interstitial 3d metals in Si, and were 0.43 eV (16%) from measured ones on average, and mostly too low.", "formation_energies": "They are VASP's, all raised by 0.01 eV, which is our DFT code's difference from it on single points at a charge of −1, each with its own elements. That is because VASP's PAW files here are lighter."}, "values": {"host_band_gap_in_HSE06_eV": 0.43, "stable_charges": [0, -1], "transition_levels": [{"charges": "0/-1", "above_valence_band_eV": 0.16, "below_conduction_band_eV": 0.27}], "formation_energy_with_fermi_level_at_valence_band_top_eV": {"0": 1.07, "-1": 1.23}, "formation_energy_with_fermi_level_in_mid_gap_eV": 1.02, "growth_for_these_energies": {"favours_the_defect": "most", "chemical_potentials_from_elements_at_0_K_eV": {"Mn": -1.04, "In": -0.72}, "in_equilibrium_with": ["solid MnAs from the Materials Project"]}, "unpaired_electrons": {"0": 4, "-1": 5}}, "bader_charges": {"method": "Bader's partition of r²SCAN+rVV10's density in our DFT code, on VASP's structures and spins, in units of e. They are usually much smaller than formal charges.", "by_the_cell's_charge": {"0": {"guest": 0.95, "atom_that_it_replaces": 0.84, "nearest_neighbours": [{"element": "As", "count": 4, "mean_charge": -0.87, "in_the_perfect_crystal": -0.84}]}, "−1": {"guest": 0.95, "atom_that_it_replaces": 0.84, "nearest_neighbours": [{"element": "As", "count": 4, "mean_charge": -0.92, "in_the_perfect_crystal": -0.84}]}}}, "second_code": {"method": "Our DFT code repeated the stable states in r²SCAN+rVV10 as single points on VASP's structures and spins, with its own PAW files and its own energies of the elements. It then searched each for a lower electronic state, with the spin free and the atoms held. The structures, the band edges, any change in a larger supercell and any hydrogen-like estimate are taken from the first calculation, so those aren't checked.", "levels_above_valence_band": {"(0/−1)": {"VASP_eV": 0.16, "dft_eV": 0.16, "difference_as_percent_of_the_gap": 0.0}}, "formation_energy_from_the_elements_in_mid_gap": {"VASP_eV": 0.69, "dft_eV": 0.7, "difference_as_percent": 1.4}, "search_by_charge": {"0": "It found no state more than 0.05 eV lower.", "−1": "It found no state more than 0.05 eV lower."}}}, "HSE06": {"method": {"name": "HSE06 supercell at one k-point, with the atoms relaxed from where r²SCAN+rVV10 left them after a search in PBEsol, and corrected for its size, with r²SCAN+rVV10's changes of energy in a larger supercell of 128 atoms at four k-points", "program": "Our DFT code, after the semilocal runs in VASP 6.6.1, with our own scripts for the search, the relaxations and the size correction", "known_error": "As it's run here, against 45 measured levels of 3d metals on a site (19 in Si or Ge), this method was 0.18 eV off on average, or 16% of the gap (101% at worst), where guessing mid-gap is 24% off. Any that it didn't find in the gap (7) count as at its edge. That missed our pass mark, since it often mistook the change from one guest to another. As it's run here, 30 levels of 3d metals were 0.18 eV from measured ones on average, or 21% of their mean depth. Any that it didn't find in the gap (5) count as at its edge. For impurities of all sorts it missed our pass mark in Ge, since it lacked over a fifth of the levels and it often mistook the change from one guest to another: 30 levels were 24% of the gap off on average, and mostly too high. The tests of the method as it's run here weren't blind: the calculation, and our rules for which values count, were refined after results on those cases had been seen, though nothing was fitted to them."}, "values": {"host_band_gap_eV": 0.43, "stable_charges": [0, -1], "transition_levels": [{"charges": "0/-1", "above_valence_band_eV": 0.13, "below_conduction_band_eV": 0.3, "doubt": "Its hole may be widely spread, which in so small a cell makes it too deep"}]}}, "DD-RSH-CAM": {"method": {"name": "DD-RSH-CAM supercell at one k-point, with the atoms relaxed from where r²SCAN+rVV10 left them after a search in PBEsol, and corrected for its size, with r²SCAN+rVV10's changes of energy in a larger supercell of 128 atoms at four k-points", "program": "Our DFT code, after the semilocal runs in VASP 6.6.1, with our own scripts for the search, the relaxations and the size correction", "known_error": "As it's run here, against 42 measured levels of 3d metals on a site (19 in Si or Ge), this method was 0.23 eV off on average, or 19% of the gap (89% at worst), where guessing mid-gap is 24% off. Any that it didn't find in the gap (7) count as at its edge. That missed our pass mark, since it often mistook the change from one guest to another. It gave no value for 3 more. As it's run here, 27 levels of 3d metals were 0.44 eV from measured ones on average, or 51% of their mean depth. We count that as a miss. Any that it didn't find in the gap (7) count as at its edge. It gave no value for 3 more, which may be the harder ones. For impurities of all sorts it missed our pass mark in Ge, since it lacked over a fifth of the levels and it often mistook the change from one guest to another: 30 levels were 23% of the gap off on average, and mostly too high. The tests of the method as it's run here weren't blind: the calculation, and our rules for which values count, were refined after results on those cases had been seen, though nothing was fitted to them."}, "values": {"host_band_gap_eV": 0.53, "stable_charges": [0, -1], "transition_levels": [{"charges": "0/-1", "above_valence_band_eV": 0.15, "below_conduction_band_eV": 0.38, "doubt": "Its hole may be widely spread, which in so small a cell makes it too deep"}]}}}, "agreement": "The functionals r²SCAN+rVV10, HSE06 and DD-RSH-CAM agree that this defect can turn negative (an acceptor level), and that it is stable at a charge of 0 and −1. A level counts here however deep it is, and needn't dope the crystal. The one level that can be compared is (0/−1): r²SCAN+rVV10, HSE06 and DD-RSH-CAM put it 37%, 30% and 28% of the way up their gaps, and differ by 9% of the gap. These results aren't independent: the hybrids start from r²SCAN+rVV10's structures and spins, or from each other's, and try no other charge, and r²SCAN+rVV10 takes HSE06's band edges.", "formation_energy_from_the_elements_in_mid_gap": {"about": "The guest comes from its element at 0 K, and any atom that it replaces returns to its own, so no compound limits their chemical potentials. The Fermi level is in the middle of HSE06's gap, and each method has its own lowest charge there. The elements have r²SCAN's structures and magnetic orders in each method, but for weak moments and moves worth under 0.05 eV, and any change that r²SCAN found in a larger supercell is added in each. Unless it's noted otherwise, the r²SCAN and rev-vdW-DF2 values are VASP's, shifted by our DFT code's difference from it on single points in r²SCAN. The HSE06 value comes from the same code and supercells as its levels, with no dispersion forces. The rev-vdW-DF2 value comes from single points in VASP on r²SCAN's structures and spins, at each charge within 0.5 eV of the lowest in r²SCAN. HSE06's and rev-vdW-DF2's formation energies haven't been checked against measurements. HSE06's value rests on elemental Mn, and a hybrid is poorly suited to a magnetic metal.", "r²SCAN+rVV10": {"program": "VASP, shifted towards our DFT code", "charge": -1, "energy_eV": 0.7}, "HSE06": {"program": "our DFT code", "charge": -1, "energy_eV": 0.06, "by_charge_with_fermi_level_at_valence_band_top_eV": {"0": 0.14, "−1": 0.27}}, "rev-vdW-DF2": {"program": "VASP, shifted towards our DFT code", "charge": -1, "energy_eV": 1.09}, "agreement": {"on_the_sign": "too near zero to tell", "spread_eV": 1.03, "spread_as_percent_of_the_mean_size": 167}}, "explaining_quantities": {"about": "These are for the first supercell, and the charges that came out stable, except those whose energy is only an estimate. Each functional relaxes from the last one's structure, and stops once it's predicted to gain under 8 meV more (16 in r²SCAN, after its first step), so distances may be a few hundredths of an Å off its own minimum, or still the last one's. One k-point can split bonds that should be equal, by as much as 6% for a soft centre in a narrow gap, and so a splitting of that size doesn't show a real distortion. A guest's move off its site may be false too. Orbitals are Kohn–Sham ones at the supercell's one k-point, which misses the band edges, and count from that functional's own valence-band top with no correction for the cell's charge, so they aren't transition levels. The nearest atoms needn't all be bonded.", "host_band_edges_on_r²SCAN+rVV10's_structure_with_the_mean_potentials_aligned": {"r²SCAN+rVV10": {"valence_band_top_eV": 0.0, "conduction_band_bottom_eV": 0.13}, "HSE06": {"valence_band_top_eV": -0.16, "conduction_band_bottom_eV": 0.26}}, "host_static_permittivity_in_HSE06_principal_values": [14.7, 14.7, 14.7], "r²SCAN+rVV10": {"moments_and_shares": "within VASP's atomic spheres", "nearest_atoms_of_the_replaced_atom_Å": {"As": [2.63, 2.63, 2.64, 2.64]}, "by_charge": {"0": {"nearest_atoms_Å": {"As": [2.49, 2.49, 2.5, 2.5]}, "guest_off_its_site_Å": 0.07, "largest_move_of_a_host_atom_Å": 0.19, "the_cell's_moment_μB": 4, "moment_on_the_guest_μB": 4.1, "highest_filled_orbital": {"eV": -0.15, "percent_on_the_guest": 3}, "lowest_empty_orbital": {"eV": 0.2, "percent_on_the_guest": 15}}, "-1": {"nearest_atoms_Å": {"As": [2.51, 2.51, 2.52, 2.52]}, "guest_off_its_site_Å": 0.08, "largest_move_of_a_host_atom_Å": 0.17, "the_cell's_moment_μB": 5, "moment_on_the_guest_μB": 4.24, "highest_filled_orbital": {"eV": 0.15, "percent_on_the_guest": 15}, "lowest_empty_orbital": {"eV": 1.53, "percent_on_the_guest": 9}}}}, "HSE06": {"moments_and_shares": "Hirshfeld's and Voronoi's, in our DFT code", "nearest_atoms_of_the_replaced_atom_Å": {"As": [2.63, 2.63, 2.64, 2.64]}, "by_charge": {"0": {"nearest_atoms_Å": {"As": [2.53, 2.53, 2.54, 2.54]}, "guest_off_its_site_Å": 0.06, "largest_move_of_a_host_atom_Å": 0.14, "the_cell's_moment_μB": 4, "moment_on_the_guest_μB": 4.45, "highest_filled_orbital": {"eV": -0.2, "percent_on_the_guest": 2}, "lowest_empty_orbital": {"eV": 0.26, "percent_on_the_guest": 7}}, "-1": {"nearest_atoms_Å": {"As": [2.55, 2.55, 2.55, 2.55]}, "guest_off_its_site_Å": 0.07, "largest_move_of_a_host_atom_Å": 0.13, "the_cell's_moment_μB": 5, "moment_on_the_guest_μB": 4.54, "highest_filled_orbital": {"eV": 0.01, "percent_on_the_guest": 5}, "lowest_empty_orbital": {"eV": 1.96, "percent_on_the_guest": 2}}}}, "DD-RSH-CAM": {"moments_and_shares": "Hirshfeld's and Voronoi's, in our DFT code", "nearest_atoms_of_the_replaced_atom_Å": {"As": [2.63, 2.63, 2.64, 2.64]}, "by_charge": {"0": {"nearest_atoms_Å": {"As": [2.56, 2.56, 2.57, 2.57]}, "guest_off_its_site_Å": 0.06, "largest_move_of_a_host_atom_Å": 0.12, "the_cell's_moment_μB": 4, "moment_on_the_guest_μB": 4.66, "highest_filled_orbital": {"eV": -0.17, "percent_on_the_guest": 1}, "lowest_empty_orbital": {"eV": 0.33, "percent_on_the_guest": 4}}, "-1": {"nearest_atoms_Å": {"As": [2.57, 2.57, 2.57, 2.57]}, "guest_off_its_site_Å": 0.07, "largest_move_of_a_host_atom_Å": 0.11, "the_cell's_moment_μB": 5, "moment_on_the_guest_μB": 4.7, "highest_filled_orbital": {"eV": -0.02, "percent_on_the_guest": 3}, "lowest_empty_orbital": {"eV": 2.06, "percent_on_the_guest": 1}}}}}, "structure": {"host": {"relaxed_in": "r²SCAN+rVV10", "relaxed_by": "our DFT code", "cell": {"a": 6.082}, "sites": [["In", "4a", 0, 0, 0], ["As", "4c", 0.25, 0.25, 0.25]], "starting_structure": "a measured one from the Crystallography Open Database"}, "defect_in_r²SCAN+rVV10": {"supercell_vectors_Å": [[9.123, 0.0, -9.123], [0.0, 9.123, -9.123], [9.123, 9.123, 0.0]], "the_16_nearest_atoms_from_the_guest_by_charge_Å": {"0": [["As", -1.41, 1.5, -1.41], ["As", 1.42, 1.48, 1.42], ["As", -1.44, -1.42, 1.47], ["As", 1.46, -1.42, -1.44], ["In", -3.02, -2.96, 0.03], ["In", 0.03, -2.96, -3.02], ["In", -3.0, 0.12, -3.0], ["In", 3.04, -2.96, 0.0], ["In", 0.0, -2.96, 3.05], ["In", -3.0, 0.08, 3.03], ["In", 3.02, 0.08, -3.0], ["In", 3.02, 0.12, 3.02], ["In", -3.0, 3.09, -0.01], ["In", -0.01, 3.09, -3.0], ["In", 3.02, 3.09, 0.04], ["In", 0.04, 3.09, 3.02]], "-1": [["As", -1.47, -1.39, 1.49], ["As", 1.49, -1.4, -1.47], ["As", 1.42, 1.51, 1.42], ["As", -1.42, 1.53, -1.41], ["In", 0.05, -2.95, -3.02], ["In", -3.02, -2.95, 0.05], ["In", -0.03, -2.95, 3.03], ["In", 3.03, -2.95, -0.02], ["In", -2.99, 0.13, -2.99], ["In", 3.01, 0.13, 3.01], ["In", 3.03, 0.06, -3.01], ["In", -3.01, 0.06, 3.03], ["In", -0.01, 3.09, -3.0], ["In", -3.0, 3.09, -0.01], ["In", 0.03, 3.09, 3.01], ["In", 3.01, 3.09, 0.03]]}}}, "notes": {"on all the methods": ["Charges from +4 to −2 were calculated, in a supercell of 54 atoms whose images lie 12.9 Å apart. There, at one mean-value k-point, away from Γ, VASP relaxed 47 defect structures with PBEsol, and then, with r²SCAN+rVV10, the best at each charge that the defect held. A relaxation stops, often at its first step in the second functional, once it is predicted to gain under 4 meV more in the first or 8 meV in the second (16 after its first step), and that gain is counted. One that runs out of steps may have up to 50 meV left. The size correction (after Kumagai and Oba) uses a static permittivity of 14.7, from our DFT code's perturbation theory with HSE06. Of the structures in PBEsol, 12 began from random distortions, at charges of +1, 0 and −1. Where PBEsol left other forms near the best there, the lowest few were relaxed in r²SCAN+rVV10 too. That stage found no clearly lower state that is counted.", "Only the nearest neighbours are listed, so longer bonds may be left out.", "Every value leaves out spin–orbit coupling, which in r²SCAN+rVV10 narrows the host's gap by 0.11 eV (80%).", "The host was relaxed with its symmetry kept. On a coarser k-mesh that both codes took, VASP's gap with the supercell's PAW files differs from our DFT code's in HSE06 by −0.006 eV (−1.5%), and in DD-RSH-CAM by −0.042 eV (−7.8%). The conduction-band bottom is set by our DFT code's gap, so depths below it from VASP's cells would change by as much against VASP's own.", "DD-RSH-CAM's share of exact exchange comes from the electronic permittivity in HSE06, since r²SCAN nearly closes the gap, and wasn't made self-consistent. Fitted to the screening in the random-phase approximation on r²SCAN's bands, its inverse range is 1.17 Å⁻¹.", "Spin–orbit coupling closes the host's gap in r²SCAN, or nearly does, and may invert its bands, so that gap's change may understate how far the edges move.", "The search can still miss a lower structure. In 91 settled defects of a random sample, twelve further random starting structures at each charge that they held lowered the least energy at some Fermi level by over 0.1 eV in 11, in r²SCAN's first supercell. The median of those falls was 0.4 eV (17% of the gap), and the largest 1.9 eV. Counting unstable charges too, 27 of 424 states fell by over 0.1 eV. This record's values include no such further random structures.", "To scale any error here, 0.1 eV is 23% of this crystal's gap in HSE06. The tests and other runs of ours that the methods' notes cite mostly used earlier builds of the programs."], "on r²SCAN+rVV10": ["Aligned by the mean electrostatic potential, HSE06's valence-band top lies 0.16 eV below r²SCAN+rVV10's, and its conduction-band bottom 0.14 eV above r²SCAN+rVV10's, whose gap is 0.13 eV with the supercell's settings. Unless it is said below, a deep level stays put while those edges move, so its depth changes by that edge's shift.", "With r²SCAN+rVV10, VASP also relaxed the states that are stable or nearly so in a larger supercell, of 128 atoms whose images lie 17.2 Å apart, and corrected them likewise. That changed their energies by −0.03 eV at +1, +0.07 eV at 0 and 0.00 eV at −1. In that cell they and the perfect crystal were last relaxed with four k-points in place of one, which by itself changed their energies by up to 0.01 eV, except that a state with a trapped or a widely spread carrier kept one, and takes that change from a state without it. The results include those changes, while the structures and the relaxation that follows a capture are the first cell's. Any other charge takes the change of the nearest one that was repeated. Counting from the valence-band top, the first cell alone gave (0/−1) at 0.23 eV.", "At a charge of 0 the hole has a wide orbital made of the band's own states, so that hole's energy is counted from the valence-band top, and moves with it from r²SCAN to HSE06.", "At a charge of 0, with four unpaired electrons and 88% of the atoms' spin on one Mn, it has 4 As at 2.49 Å, where In had 4 As at 2.63 Å. At a charge of −1, with five unpaired electrons and 94% of the atoms' spin on one Mn, it has 4 As at 2.52 Å, where In had 4 As at 2.63 Å.", "The following capture's numbers are only for information, and aren't settled, since a carrier has a wide orbital, which so small a cell confines. At a charge of 0 the defect can capture an electron from the conduction-band bottom, which frees 0.27 eV. The atoms then move, by 1.2 amu^½ Å in mass-weighted distance, and give 0.09 eV to phonons, so the emission peaks at 0.18 eV. Of that relaxation, 0.03 eV is the correction for the cell's size, mostly for the ions' polarisation beyond it. The motion and its forces are only those within the cell. They relax too little within the cell for the phonons' energy to be told from noise, but by a classical estimate the band is 0.16 eV wide at half its height at 300 K. As it came, that energy is 23 meV, for a Huang–Rhys factor of 3.8, which is only for information. The two states' parabolas cross 0.09 eV up, which is the classical barrier to capture without light. Any error in HSE06's gap passes into these energies.", "Where Mn has a partly filled d or f shell, its levels are less sure, since r²SCAN misplaces such a shell.", "With the Fermi level at the valence-band top, the formation energy is 1.25 eV at a charge of +1. By these runs that charge is never stable, and in a larger cell the defect may not keep it.", "No formation energy is given at a charge of +4, where the spin that lay lowest in PBEsol had some of its charge in a band, so that the one that was kept may be an excited state.", "The chemical potentials rest on energies at 0 K in r²SCAN+rVV10, by our DFT code, of the elements, the host and any competing phases, each relaxed within its symmetry and searched for lower magnetic states in small cells. Those phases were picked from lists of known and predicted crystals by earlier calculations and learned potentials' estimates, so one may have been missed. Unmeasured cells that seem to be only the host with a little of the guest weren't counted.", "The formation energy depends only on the difference between the two chemical potentials, and other pairs may give the same."], "on HSE06": ["Our DFT code then relaxed the perfect cell and five of the defect's structures in HSE06, on the same lattice but without dispersion forces. The perfect cell's atoms hardly moved. The valence-band top is the perfect cell's highest level, moved by HSE06's step from its k-point to the true top, and the gap of 0.4 eV is HSE06's by our DFT code.", "A carrier is widely spread in the hybrid. In so small a cell such a hole's exchange with itself and the size correction tend to make its level too deep, and it may really be shallow.", "At each structure's end our DFT code searched for a lower electronic state, with the net spin free. The atoms were held in that search, so it can miss a state that is lower only once they have moved. At a charge of +1 it found a state 0.04 eV lower, with a net moment of 5.0 μB, which isn't counted, since a carrier is in a band or a wide orbital there, which gains too much by exchange with itself in so small a cell.", "With r²SCAN+rVV10, VASP also relaxed the states that are stable or nearly so in a larger supercell, of 128 atoms whose images lie 17.2 Å apart, and corrected them likewise. That changed their energies by −0.03 eV at +1, +0.07 eV at 0 and 0.00 eV at −1. In that cell they and the perfect crystal were last relaxed with four k-points in place of one, which by itself changed their energies by up to 0.01 eV, except that a state with a trapped or a widely spread carrier kept one, and takes that change from a state without it. HSE06 wasn't run in that cell, and its energies at those charges are given the same changes. Any other charge takes the change of the nearest one that was repeated.", "As the Fermi level rises through the gap, the defect's charge goes from 0 to −1. (0/−1) lies 0.13 eV above the valence-band top and 0.30 eV below the conduction-band bottom. No positive state was found to be stable in the gap (though the crossing (+1/0) lies only 0.19 eV inside the valence band).", "Counting from the valence-band top, the study from r²SCAN+rVV10's energies, in the same gap, has (0/−1) at 0.16 eV.", "At a charge of 0, with four unpaired electrons and 87% of the atoms' spin on one Mn, it has 4 As at 2.54 Å, where In had 4 As at 2.63 Å. At a charge of −1, with five unpaired electrons and 91% of the atoms' spin on one Mn, it has 4 As at 2.55 Å, where In had 4 As at 2.63 Å.", "In HSE06 some of the charge is in a band at a charge of +4, so that state is left out.", "The defect's own relaxation in HSE06 gained 0.03 eV at +1, 0.05 eV at 0 and 0.03 eV at −1. At a charge of 0 a carrier has a wide orbital, which in so small a cell gains up to 0.09 eV too much by exchange with itself, so it may be bound that much less.", "Where Mn has a partly filled d or f shell, its levels are less sure, since its starting structures and spins come from semilocal functionals, and a hybrid too can misplace such a shell."], "on DD-RSH-CAM": ["Our DFT code then relaxed the perfect cell and five of the defect's structures in DD-RSH-CAM, on the same lattice but without dispersion forces. The perfect cell's atoms hardly moved. The valence-band top is the perfect cell's highest level, moved by DD-RSH-CAM's step from its k-point to the true top, and the gap of 0.5 eV is DD-RSH-CAM's by our DFT code. DD-RSH-CAM's share of exact exchange falls from 100% at short range to 8% at long range, which is the inverse of the crystal's electronic permittivity, and is half way between at 0.4 Å.", "A carrier is widely spread in the hybrid. In so small a cell such a hole's exchange with itself and the size correction tend to make its level too deep, and it may really be shallow.", "At each structure's end our DFT code searched for a lower electronic state, with the net spin free. The atoms were held in that search, so it can miss a state that is lower only once they have moved. For the states that count it found none more than 0.03 eV lower.", "With r²SCAN+rVV10, VASP also relaxed the states that are stable or nearly so in a larger supercell, of 128 atoms whose images lie 17.2 Å apart, and corrected them likewise. That changed their energies by −0.03 eV at +1, +0.07 eV at 0 and 0.00 eV at −1. In that cell they and the perfect crystal were last relaxed with four k-points in place of one, which by itself changed their energies by up to 0.01 eV, except that a state with a trapped or a widely spread carrier kept one, and takes that change from a state without it. DD-RSH-CAM wasn't run in that cell, and its energies at those charges are given the same changes. Any other charge takes the change of the nearest one that was repeated.", "As the Fermi level rises through the gap, the defect's charge goes from 0 to −1. (0/−1) lies 0.15 eV above the valence-band top and 0.38 eV below the conduction-band bottom. No positive state was found to be stable in the gap.", "Counting from the valence-band top, the study from r²SCAN+rVV10's energies, in HSE06's gap of 0.4 eV, has (0/−1) at 0.16 eV. That puts (0/−1) 0.27 eV below HSE06's conduction-band bottom.", "At a charge of 0, with four unpaired electrons and 86% of the atoms' spin on one Mn, it has 4 As at 2.56 Å, where In had 4 As at 2.63 Å. At a charge of −1, with five unpaired electrons and 94% of the atoms' spin on one Mn, it has 4 As at 2.57 Å, where In had 4 As at 2.63 Å.", "In DD-RSH-CAM some of the charge is in a band at a charge of +4 and +1, so those are left out.", "The defect's own relaxation in DD-RSH-CAM gained 0.13 eV at 0 and 0.07 eV at −1. At a charge of 0 a carrier has a wide orbital, which in so small a cell gains up to 0.14 eV too much by exchange with itself, so it may be bound that much less.", "The following capture's numbers are only for information, and aren't settled, since a carrier has a wide orbital, which so small a cell confines. At a charge of 0 the defect can capture an electron from the conduction-band bottom, which frees 0.38 eV. The atoms then move, by 0.9 amu^½ Å in mass-weighted distance, and give 0.05 eV to phonons, so the emission peaks at 0.33 eV. Of that relaxation, 0.02 eV is the correction for the cell's size, mostly for the ions' polarisation beyond it. The motion and its forces are only those within the cell. They relax too little within the cell for the phonons' energy to be told from noise, but by a classical estimate the band is 0.12 eV wide at half its height at 300 K. As it came, that energy is 24 meV, for a Huang–Rhys factor of 2.3, which is only for information. The two states' parabolas cross 0.50 eV up, which is the classical barrier to capture without light. Any error in DD-RSH-CAM's gap passes into these energies.", "Where Mn has a partly filled d or f shell, its levels are less sure, since its starting structures and spins come from semilocal functionals, and a hybrid too can misplace such a shell."]}, "run_times": ["HSE06 single point, with a search for lower states, in our DFT code (54 atoms): 248 s on 8 vCPUs (AMD EPYC).", "HSE06 relaxation, with a search for lower states, in our DFT code (54 atoms): 151 s on 8 vCPUs (AMD EPYC).", "HSE06 band edges of the host in our DFT code (2 atoms): 17 s on 16 vCPUs (Intel Xeon).", "HSE06 relaxation, with a search for lower states, in our DFT code, 4 runs (54 atoms): 24 to 32 s each on one H200.", "HSE06 relaxation, with a search for lower states, in our DFT code (54 atoms): 25 s on one H100.", "DD-RSH-CAM single point, with a search for lower states, in our DFT code (54 atoms): 316 s on 8 vCPUs (AMD EPYC).", "DD-RSH-CAM relaxation, with a search for lower states, in our DFT code (54 atoms): 162 s on 8 vCPUs (AMD EPYC).", "DD-RSH-CAM band edges of the host in our DFT code (2 atoms): 13 s on 16 vCPUs (AMD EPYC).", "DD-RSH-CAM relaxation, with a search for lower states, in our DFT code, 3 runs (54 atoms): 31 to 57 s each on one H200.", "DD-RSH-CAM relaxation, with a search for lower states, in our DFT code, 2 runs (54 atoms): 39 to 48 s each on one H100.", "DD-RSH-CAM single point, with a search for lower states, in our DFT code (54 atoms): 31 s on one H200.", "HSE06 single point of a reference in our DFT code, 2 runs (1 to 29 atoms): 24 to 716 s each on 8 vCPUs (AMD EPYC).", "r²SCAN+rVV10 single point, with a search for lower states, in our DFT code, 3 runs (54 atoms): 75 to 129 s each on 8 vCPUs (AMD EPYC).", "r²SCAN+rVV10 single point of a reference in our DFT code, 2 runs (1 to 29 atoms): 4 to 79 s each on 8 vCPUs (AMD EPYC)."]}